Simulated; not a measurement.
{"material": "amorphous SiO₂/largely crystalline HfO₂ with an oxide layer of 75% Ba and 25% Mg", "family": "dipole layers between amorphous silica and largely crystalline hafnia", "design": {"dopant": "Ba", "codopant": "Mg", "share": 25}, "added_cations_1e14_per_cm2": {"Ba": 5.44, "Mg": 1.81}, "method": "Learned potentials made this structure. NEP89 quenched the two films, and PET-MAD relaxed them, and then, with every mass set to 25 u, melted the middle of the stack at 5000 K, held it at 3200 K for 4.5 ps, cooled it to 1400 K in 9 ps and then to 100 K, and relaxed it. r²SCAN at 500 eV (PAW, Γ point, dipole correction) then relaxed it for up to 12 steps, towards 0.12 eV/Å. Atoms tagged 0 stayed where the potentials put them, and those tagged 2 moved as one body. The undoped stacks' and crystalline oxides' values were calculated beforehand in the DFT code, with the same PAW files. A threshold shift is the vacuum step of a blank, which is the same stack with a layer of HfO₂, less this stack's.", "check_against_measurements": "This method missed its check: for six elements, differences between mean shifts were 0.32 V off, where 0.25 was allowed and predicting no change gives 0.44. That supports a large change's direction, and not its size. The other quantities are unchecked. No measured shift was compared for Ba.", "limits": "There is no silicon channel, gate metal or fixed charge, and the layer was put at the interface by hand. The potentials have no explicit long-range electrostatics. PET-MAD's energies favour large dipoles more than r²SCAN's do, so it probably exaggerates differences between layers. The slab's free faces can set its gap. The melt's height is fixed by an assumed volume for each oxide, which the added thickness mostly repeats.", "note": "This is one small glass. Its step scatters from glass to glass by 0.6 to 1.2 V, depending on the layer, so only the mean of many is a prediction. A state's shares are as the DFT code divides it among the atoms, and another division would give other shares.", "zero_of_the_shifts": "The blank only adds HfO₂ to HfO₂, which should shift nothing, yet its vacuum step lies 0.26 ± 0.05 V from that of the stack with no layer, for an unknown cause. So the zero of these shifts is unsure by about that much, and those from the blank were mostly more negative than the measured ones.", "threshold_shift_of_all_cells_V": {"mean": -1.314, "standard_error": 0.082, "cells": 126, "mean_from_the_stack_with_no_layer": -1.048}, "r2SCAN": {"vacuum_step_hafnia_less_silica_eV": -0.173, "slab_gap_eV": 3.873, "highest_filled_state_shares": {"O": 0.96, "Si": 0.0, "Hf": 0.04, "Mg": 0.0, "Ba": 0.0}, "lowest_empty_state_shares": {"O": 0.35, "Si": 0.0, "Hf": 0.48, "Mg": 0.0, "Ba": 0.17}, "threshold_shift_V": -1.733, "largest_force_left_eV_per_angstrom": 0.082, "dopants": {"Ba": {"effective_coordination_number": 6.55, "oxygen_bond_angstrom": 2.755, "share_of_its_oxygens_on_Si": 0.54, "share_of_its_oxygens_on_Hf": 0.6}, "Mg": {"effective_coordination_number": 3.68, "oxygen_bond_angstrom": 1.955, "share_of_its_oxygens_on_Si": 0.5, "share_of_its_oxygens_on_Hf": 0.62}}, "Si_O_Si_bridges": 40, "oxygens_on_one_Si": 16, "O_O_bonds": 0}, "structure_from_the_learned_potentials": {"cell_angstrom": [10.5, 10.5, 29.0], "elements": "O O O O O Si O Si O O O O Si O Si O Si O Si O O O O Si O Si Si Si O Si O O O Si O Si Si O Si Si O O Si O O Si O Si O O O O O O O Si Si O O O O Si O O O O O O Si O O Si O Hf O O O O Hf Hf O O Hf O O Hf O O Hf O Hf O O O O O Hf O Hf O O O O O O O Hf O O O Hf Hf Hf O O Hf O Hf Hf O O O Hf Hf Hf O O O O O O Hf Hf Hf O O Hf O O O O O O Hf Mg Ba O O Ba O O Ba Ba O Ba O Mg O Ba O", "tags": "0001011101010110011000000001011011100000001011011100110001011111101111011222212112112211212122221211222212212112211212122211112221121112111112121111111111111111", "positions_angstrom": [[1.98, 3.914, 7.761], [7.871, 2.614, 7.879], [5.545, 5.747, 6.383], [4.728, 7.722, 9.806], [4.013, 0.08, 5.803], [8.934, 2.794, 17.238], [1.974, 5.064, 12.176], [1.241, 6.042, 11.102], [9.98, 6.447, 5.001], [7.008, 4.292, 12.557], [4.756, 4.007, 8.151], [2.929, 10.154, 13.636], [0.583, 4.335, 8.491], [6.787, 9.428, 9.95], [3.466, 8.154, 10.68], [0.914, 9.46, 8.741], [7.845, 2.907, 6.264], [8.837, 4.313, 16.634], [1.998, 0.036, 9.362], [8.814, 4.104, 5.743], [8.344, 1.584, 5.429], [6.611, 7.559, 8.06], [1.002, 4.284, 5.348], [5.262, 9.753, 6.419], [1.362, 9.98, 6.227], [8.335, 0.04, 5.951], [10.143, 5.045, 5.842], [10.114, 0.739, 11.177], [5.351, 8.254, 5.796], [5.826, 4.641, 13.668], [10.38, 1.482, 12.613], [2.798, 0.661, 8.055], [8.273, 4.03, 10.155], [4.366, 9.527, 13.183], [2.541, 2.628, 13.081], [9.176, 7.733, 5.64], [5.084, 4.227, 6.581], [10.095, 8.07, 6.937], [2.203, 3.553, 6.173], [0.196, 9.522, 7.292], [6.27, 3.27, 6.013], [4.989, 9.603, 8.006], [3.105, 3.857, 12.183], [9.394, 0.018, 7.206], [8.889, 1.499, 10.296], [4.94, 3.576, 9.738], [2.123, 1.965, 5.868], [5.121, 7.123, 15.161], [9.633, 9.742, 11.409], [3.528, 3.563, 10.627], [6.756, 10.362, 6.29], [8.835, 9.25, 5.022], [2.351, 7.049, 10.432], [5.02, 8.692, 14.5], [10.26, 2.956, 8.664], [2.582, 0.539, 6.456], [6.294, 7.138, 6.513], [3.043, 9.682, 10.256], [7.734, 7.048, 5.832], [6.11, 6.216, 14.196], [5.786, 4.846, 10.312], [7.221, 4.958, 11.033], [7.718, 6.446, 11.203], [0.159, 6.962, 11.791], [1.065, 0.931, 10.328], [10.331, 5.324, 7.444], [5.684, 2.191, 9.987], [0.686, 5.162, 9.853], [8.748, 2.76, 9.264], [5.874, 3.551, 14.817], [3.7, 4.014, 5.765], [5.807, 8.612, 9.017], [10.303, 2.735, 18.111], [1.848, 7.414, 22.471], [5.345, 0.731, 23.999], [0.097, 1.045, 22.172], [5.344, 3.538, 23.936], [1.76, 2.386, 20.394], [8.848, 2.164, 22.466], [1.46, 1.001, 13.902], [0.121, 10.01, 14.708], [1.845, 0.732, 23.994], [3.385, 3.454, 19.757], [1.858, 1.556, 15.735], [5.349, 8.792, 23.945], [5.348, 7.415, 22.475], [0.047, 7.531, 18.802], [1.962, 7.821, 20.384], [3.598, 10.08, 23.57], [3.58, 5.06, 18.517], [0.099, 10.082, 23.568], [1.484, 4.882, 19.806], [3.597, 1.046, 22.178], [8.848, 5.979, 23.996], [5.343, 5.978, 23.998], [7.101, 8.823, 21.993], [2.467, 0.634, 17.47], [0.097, 6.298, 22.176], [9.391, 10.001, 16.284], [5.256, 7.459, 20.321], [1.846, 5.978, 23.992], [3.597, 6.298, 22.176], [1.844, 3.539, 23.931], [7.097, 6.299, 22.183], [5.329, 2.76, 20.248], [3.591, 3.568, 21.981], [0.095, 4.828, 23.561], [3.873, 8.242, 12.252], [0.097, 8.819, 21.99], [7.599, 2.43, 18.215], [0.003, 3.56, 19.903], [3.593, 4.828, 23.562], [5.346, 2.164, 22.469], [4.23, 10.435, 16.8], [5.648, 10.204, 19.723], [7.099, 10.081, 23.574], [6.435, 5.272, 18.829], [1.846, 2.163, 22.463], [6.024, 9.627, 16.433], [1.85, 8.79, 23.94], [8.846, 3.54, 23.935], [0.092, 3.569, 21.978], [9.793, 6.092, 16.357], [7.485, 0.516, 19.543], [0.474, 9.258, 19.63], [7.496, 10.093, 17.722], [7.095, 3.572, 21.983], [7.097, 1.049, 22.185], [8.849, 8.791, 23.948], [8.926, 4.821, 19.877], [5.861, 7.587, 16.58], [7.095, 4.829, 23.567], [7.162, 3.785, 19.788], [3.986, 8.996, 19.912], [0.413, 10.173, 17.677], [8.852, 0.732, 23.996], [1.926, 6.501, 18.696], [2.356, 10.208, 19.334], [3.726, 6.426, 15.33], [8.997, 9.781, 19.903], [8.681, 2.14, 20.411], [3.606, 8.822, 21.989], [3.514, 7.786, 18.332], [8.848, 7.418, 22.476], [4.937, 6.425, 18.58], [3.355, 3.877, 15.955], [8.995, 1.606, 16.125], [10.017, 6.256, 14.515], [1.69, 7.48, 14.104], [5.438, 10.497, 12.523], [4.355, 4.586, 12.96], [8.482, 7.884, 13.256], [7.703, 1.875, 13.884], [3.188, 2.329, 18.108], [9.134, 7.872, 9.741], [9.019, 7.973, 16.484], [5.995, 0.508, 10.722], [7.439, 10.04, 15.11], [7.894, 7.368, 19.062], [1.195, 5.986, 16.859]]}, "structure_after_r2SCAN": {"cell_angstrom": [10.5, 10.5, 29.0], "elements": "O O O O O Si O Si O O O O Si O Si O Si O Si O O O O Si O Si Si Si O Si O O O Si O Si Si O Si Si O O Si O O Si O Si O O O O O O O Si Si O O O O Si O O O O O O Si O O Si O Hf O O O O Hf Hf O O Hf O O Hf O O Hf O Hf O O O O O Hf O Hf O O O O O O O Hf O O O Hf Hf Hf O O Hf O Hf Hf O O O Hf Hf Hf O O O O O O Hf Hf Hf O O Hf O O O O O O Hf Mg Ba O O Ba O O Ba Ba O Ba O Mg O Ba O", "tags": "0001011101010110011000000001011011100000001011011100110001011111101111011222212112112211212122221211222212212112211212122211112221121112111112121111111111111111", "positions_angstrom": [[1.98, 3.914, 7.761], [7.871, 2.614, 7.879], [5.545, 5.747, 6.383], [4.902, 7.851, 9.917], [4.013, 0.08, 5.803], [9.292, 2.874, 16.975], [2.064, 5.122, 12.137], [1.356, 6.094, 11.042], [9.98, 6.447, 5.001], [7.094, 4.356, 12.457], [4.756, 4.007, 8.151], [3.144, 10.304, 13.551], [0.583, 4.335, 8.491], [6.992, 9.538, 9.763], [3.551, 8.188, 10.68], [0.914, 9.46, 8.741], [7.845, 2.907, 6.264], [9.098, 4.325, 16.276], [1.998, 0.037, 9.357], [8.814, 4.104, 5.743], [8.344, 1.584, 5.429], [6.611, 7.559, 8.06], [1.002, 4.284, 5.348], [5.262, 9.753, 6.419], [1.362, 9.98, 6.227], [8.335, 0.04, 5.951], [10.143, 5.045, 5.842], [10.137, 0.802, 11.154], [5.351, 8.254, 5.796], [5.948, 4.752, 13.585], [10.457, 1.557, 12.562], [2.798, 0.661, 8.055], [8.346, 4.146, 10.073], [4.534, 9.612, 13.077], [2.672, 2.716, 13.006], [9.176, 7.733, 5.64], [5.084, 4.227, 6.581], [10.095, 8.07, 6.937], [2.203, 3.553, 6.173], [0.196, 9.522, 7.292], [6.27, 3.27, 6.013], [4.989, 9.603, 8.006], [3.221, 3.952, 12.129], [9.394, 0.018, 7.206], [8.85, 1.577, 10.338], [5.044, 3.638, 9.722], [2.123, 1.965, 5.868], [5.35, 7.264, 15.034], [9.638, 9.812, 11.351], [3.639, 3.616, 10.592], [6.756, 10.362, 6.29], [8.835, 9.25, 5.022], [2.532, 7.006, 10.347], [5.248, 8.816, 14.375], [10.26, 2.956, 8.664], [2.582, 0.539, 6.456], [6.294, 7.138, 6.513], [3.015, 9.676, 10.26], [7.734, 7.048, 5.832], [6.285, 6.329, 14.047], [5.865, 4.955, 10.223], [7.292, 5.057, 10.963], [7.791, 6.539, 11.162], [0.312, 7.087, 11.684], [1.064, 0.978, 10.273], [10.331, 5.324, 7.444], [5.862, 2.298, 9.977], [0.742, 5.18, 9.836], [8.742, 2.809, 9.256], [6.005, 3.689, 14.75], [3.7, 4.014, 5.765], [5.904, 8.686, 8.999], [10.682, 2.904, 17.81], [2.252, 7.662, 22.174], [5.75, 0.979, 23.702], [0.502, 1.292, 21.876], [5.749, 3.786, 23.64], [2.156, 2.601, 20.099], [9.253, 2.412, 22.169], [1.622, 1.078, 13.789], [0.38, 10.002, 14.52], [2.25, 0.979, 23.697], [3.774, 3.67, 19.462], [2.038, 1.66, 15.581], [5.753, 9.039, 23.648], [5.753, 7.663, 22.179], [0.375, 7.722, 18.614], [2.363, 8.017, 20.101], [4.003, 10.327, 23.274], [3.92, 5.264, 18.216], [0.503, 10.329, 23.272], [1.864, 5.076, 19.534], [4.001, 1.293, 21.882], [9.252, 6.226, 23.699], [5.747, 6.225, 23.702], [7.506, 9.071, 21.697], [2.802, 0.809, 17.274], [0.501, 6.545, 21.88], [9.691, 10.071, 16.123], [5.631, 7.673, 20.001], [2.25, 6.225, 23.695], [4.001, 6.546, 21.879], [2.248, 3.786, 23.635], [7.501, 6.547, 21.887], [5.736, 2.964, 19.959], [3.995, 3.815, 21.685], [0.499, 5.075, 23.264], [3.929, 8.292, 12.257], [0.501, 9.066, 21.694], [7.959, 2.544, 17.957], [0.384, 3.741, 19.611], [3.998, 5.076, 23.266], [5.75, 2.411, 22.173], [4.548, 10.612, 16.587], [5.989, 10.406, 19.415], [7.503, 10.329, 23.278], [6.791, 5.47, 18.554], [2.25, 2.411, 22.166], [6.329, 9.766, 16.271], [2.255, 9.037, 23.643], [9.25, 3.787, 23.638], [0.497, 3.817, 21.681], [10.004, 6.148, 16.188], [7.834, 0.722, 19.308], [0.826, 9.451, 19.409], [7.858, 10.22, 17.512], [7.5, 3.82, 21.687], [7.502, 1.296, 21.888], [9.253, 9.038, 23.651], [9.327, 5.019, 19.473], [6.167, 7.712, 16.417], [7.5, 5.076, 23.271], [7.547, 3.99, 19.485], [4.334, 9.184, 19.615], [0.748, 10.283, 17.441], [9.256, 0.98, 23.699], [2.255, 6.695, 18.428], [2.696, 10.422, 19.122], [3.953, 6.592, 15.251], [9.366, 10.026, 19.666], [9.099, 2.383, 20.121], [4.01, 9.069, 21.692], [3.828, 7.994, 18.022], [9.253, 7.665, 22.179], [5.287, 6.622, 18.212], [3.412, 4.053, 15.731], [9.36, 1.652, 15.907], [10.212, 6.299, 14.358], [1.874, 7.628, 14.094], [5.61, 10.512, 12.34], [4.464, 4.703, 12.894], [8.644, 8.004, 13.215], [7.909, 2.07, 13.824], [3.543, 2.52, 17.839], [9.223, 7.873, 9.696], [9.269, 8.051, 16.296], [6.37, 0.625, 10.655], [7.691, 10.154, 14.914], [8.197, 7.598, 18.89], [1.423, 6.121, 16.636]]}, "run_times": ["melt and quench of 2 cells with the learned potential PET-MAD, 64 runs (160 atoms): 1,938 to 5,224 s each on 4 vCPUs (AMD EPYC, Intel Xeon).", "r²SCAN relaxation, 127 runs (160 atoms): 118 to 1,087 s each on 16 vCPUs (AMD EPYC, Intel Xeon).", "HSE06 single point, 4 runs (160 atoms): 480 to 941 s each on 16 vCPUs (AMD EPYC, Intel Xeon)."]}